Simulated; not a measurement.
{"formula": "TmVO3", "space_group": "Pnma", "property": "band gap and magnetic moments under pressure", "method": {"name": "r²SCAN+U (U = 1 eV on V), from cells of slightly less and more volume with the shape and atoms relaxed, at 0 K", "program": "our DFT code", "known_error": "In our tests of r²SCAN on nine mostly stiff crystals without moments, the gap's dE/d ln V was on average 1.0 eV from the measured one and its dE/dP 7 meV per GPa, though a soft crystal's error per GPa can be many times that, and those tests say nothing of a magnet's slopes; none of those tests used our PAW files with 4f in the core."}, "notes": ["With 4f held in the core, the band edges are those of the other electrons, and the real crystal may have a 4f level between them.", "The remaining notes are on the crystal's structure and ground state.", "Tm is calculated as trivalent, with its 4f electrons held in the core, so their moment and levels are left out. Its PAW file is pslibrary's, regenerated with an added f projector that was set by agreement with VASP.", "Tm's empty 4f level may really lie below the conduction band, and narrow the gap.", "In our tests on oxides, the gap in r²SCAN with a U missed measured ones by 0.5 eV on average, and was about as often too wide as too narrow.", "r²SCAN+U can choose the wrong magnetic order, or give one to a crystal that really has none."], "caution": "Some of these results are doubtful; see the notes after them.", "structure": {"cell": {"a": 5.566, "b": 7.488, "c": 5.223}, "sites": [["Tm", "4c", 0.0742, 0.25, 0.4745], ["V", "4a", 0, 0, 0], ["O", "4c", 0.4556, 0.25, 0.6237], ["O", "8d", 0.1991, 0.5622, 0.6826]], "relaxed_in": "r²SCAN+U (U = 1 eV on V)", "starting_structure": "a calculated one from the Materials Project"}, "values": {"gap_slope_with_pressure_meV_per_GPa": -2.2, "gap_slope_with_log_volume_eV": 0.46, "least_direct_gap_slope_with_log_volume_eV": 0.4, "log_moment_slope_with_log_volume": 0.29, "hydrostatic_bulk_modulus_GPa": 206}, "ground_state": {"method": "r²SCAN+U", "program": "our DFT code", "energy_above_hull_meV_per_atom": 0, "band_gap_eV": 1.43, "magnetic_order_without_4f_moments": "antiferromagnetic"}, "notes_on_the_results": {"notes": ["With 2% less and more volume (steps of 0.02 in ln V), and the shape and atoms relaxed, in the same magnetic order, the pressure changes by +4.30 and −3.94 GPa, which is a bulk modulus of 206 GPa. Each 1% of volume changes a by 0.21%, b by 0.41% and c by 0.38%.", "The r²SCAN+U gap changes by −9 meV when squeezed and by +10 meV when stretched, so dE/d ln V is 0.46 eV and dE/dP is −2.2 meV per GPa.", "The least direct gap changes by −8 meV when squeezed and by +8 meV when stretched, so its dE/d ln V is 0.40 eV and its dE/dP is −1.9 meV per GPa.", "The integral of the spin density's size, which is 0.39 μB per atom, changes by −0.59% when squeezed and by +0.58% when stretched, so d ln m/d ln V is 0.29.", "A slope of under 1 eV in the volume is within the method's error, so even its sign is unsure."]}, "run_times": {"this_property": ["Our DFT code, r²SCAN+U relaxation in a fixed cell, 8 runs (20 atoms, 200 k-points, spin-polarised): from 40 s (2 steps) to 89 s (4 steps) on 16 vCPUs (AMD EPYC), summing to 8.1 min.", "Our DFT code, r²SCAN+U single point with band energies, 3 runs (20 atoms, 200 k-points, spin-polarised): from 26 s (bands at 55 k-points) to 31 s (bands at 76 k-points) on 16 vCPUs (AMD EPYC), summing to 84 s.", "Together these used 2.5 vCPU-hours."]}}